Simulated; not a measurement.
{"formula": "CaAlSi", "space_group": "P-6m2", "property": "optical response and colour of a metal", "method": {"name": "r²SCAN", "program": "dft", "known_error": "In our tests on 21 metals, its reflectance near 633 nm missed the measured one by 4 percentage points in the median, but by 19 to 28 in copper, TiN and AuAl₂, and in an earlier test by 38 in VN."}, "notes": ["The spectrum is that of independent particles, without local fields or spin–orbit coupling. The free electrons' damping isn't calculated, but taken as 0.1 eV. The transitions between bands are smeared by 0.1 eV, and their lifetimes, which would smooth peaks and dips, are left out.", "A reflectance is a flat surface's at normal incidence, and the colour is that of its mirror reflection in daylight. They and ε are means over polarisations. The film is free-standing and has that mean ε, and the sunlight is AM1.5G. The sphere is far smaller than the wavelength, and a value for a range is a mean over photon energy. The dip is the lowest clear local minimum from 390 to 750 nm, and its place is only rough.", "The lowest plasmon is taken as the first energy at which ε₁ rises through zero with an ε₂ under 2, or under 5 if that zero is sharp. The strongest peak of energy loss can lie far higher. Over 8 eV ε₁ often grazes zero, so the plasmon can be many eV wide, and another zero could have counted. Its energy hasn't been tested against measurement."], "structure": {"cell": {"a": 4.19, "c": 21.913}, "sites": [["Ca", "1a", 0, 0, 0], ["Ca", "2g", 0, 0, 0.1988], ["Ca", "2g", 0, 0, 0.4007], ["Al", "1d", "1/3", "2/3", 0.5], ["Al", "2h", "1/3", "2/3", 0.307], ["Al", "2i", "2/3", "1/3", 0.0882], ["Si", "1f", "2/3", "1/3", 0.5], ["Si", "2h", "1/3", "2/3", 0.1065], ["Si", "2i", "2/3", "1/3", 0.2936]], "relaxed_in": "r²SCAN", "starting_structure": "a calculated one from the Materials Project"}, "values": {"unscreened_plasma_energy_of_free_electrons_eV": 3.29, "least_unscreened_plasma_energy_over_polarisations_eV": 2.06, "polarisation_of_plasmon_and_onset": "across c", "lowest_plasmon_eV": 13.85, "interband_onset_eV": null, "reflectance_percent": {"450 nm": 42, "550 nm": 41, "633 nm": 39, "650 nm": 40}, "permittivity_at_633_nm": {"ε1": 5.4, "ε2": 9.6}, "dip_in_reflectance": {"wavelength_nm": 420, "reflectance_percent": 37}, "interband_ε2": {"0.5 eV": 40, "0.75 eV": 19, "1 eV": 11, "1.25 eV": 12, "1.5 eV": 11, "2 eV": 9.0, "3 eV": 12, "5 eV": 6.8}, "colour_CIELAB": {"L*": 70, "a*": -2, "b*": -1, "C*": 3}, "sunlight_absorbed_by_an_opaque_piece_percent": 55, "daylight_through_a_10_nm_film_percent": 40, "width_of_hyperbolic_range_eV": 0.0, "absorption_of_a_small_sphere_in_water_um2_per_um3": {"400 to 700 nm": 14, "700 to 1350 nm": 8.1}, "mean_interband_ε2_from_800_to_2500_nm": 16}, "ground_state": {"method": "r²SCAN", "program": "dft", "energy_above_hull_meV_per_atom": 0, "magnetic_order": "none"}, "notes_on_the_results": {"notes": ["The free electrons' plasma energy is 3.29 eV (3.8 across c and 2.1 along c). The plasmon is given for light polarised across c, where the crystal conducts best. That polarisation's ε₁ first rises through zero at 1.04 eV, but with an ε₂ of 8.3 that is too damped to count as a plasmon. The lowest zero that is sharp, or has little loss, is the plasmon at 13.85 eV.", "Up to 8 eV, the mean ε₂ of the transitions between bands has local peaks of 46 at 0.4 eV, 16 at 2.6 eV and 21 at 3.5 eV. For light polarised across c, the ε₂ of the transitions between bands is already over 1 at 0.3 eV, the lowest energy that is looked at, so no onset is given. A clear window, in which it stays under 1 just above the plasmon, is looked for only where the plasmon lies under 5 eV.", "At 633 nm, by axis, ε is 9.0 + 8.6i across c and −1.8 + 12i along c. Depending on the polarisation, it reflects 34% across c and 48% along c, a contrast of 14 points.", "Between 0.5 and 5 eV, a small sphere of it in water absorbs with its most prominent peak at 2.88 eV, where its cross-section for each volume is 17 μm² per μm³ and ε is 2.9 + 4.9i for the polarisation that absorbs most. By 5 eV that cross-section has risen further, to 69. The sphere's plasmon needs ε₁ near −3.5 and a small ε₂.", "From 3.52 eV to 4.46 eV, ε₁ is negative for one polarisation and positive for another, and that is the widest of several such stretches. But to count as hyperbolic it has to be larger in size than ε₂ in both, and no such range is 0.05 eV wide. Within that stretch it comes nearest at 3.75 eV, where ε is −8.9 + 22i across c and 3.9 + 9.9i along c."]}, "run_times": {"this_property": ["r²SCAN single point with independent-particle optics (15 atoms, 242 k-points, 119 empty bands): 20 min on 4 vCPUs (AMD EPYC)."]}}